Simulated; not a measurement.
{"material": "amorphous SiO₂/largely crystalline HfO₂ with an oxide layer of 50% Tb and 50% W", "family": "dipole layers between amorphous silica and largely crystalline hafnia", "design": {"dopant": "W", "codopant": "Tb", "share": 50}, "added_cations_1e14_per_cm2": {"Tb": 3.63, "W": 3.63}, "method": "Learned potentials made this structure. NEP89 quenched the two films, and PET-MAD relaxed them, and then, with every mass set to 25 u, melted the middle of the stack at 5000 K, held it at 3200 K for 4.5 ps, cooled it to 1400 K in 9 ps and then to 100 K, and relaxed it. r²SCAN in our DFT code at 500 eV (PAW, Γ point, dipole correction) then relaxed it for up to 12 steps, towards 0.12 eV/Å. Atoms tagged 0 stayed where the potentials put them, and those tagged 2 moved as one body. The undoped stacks' and crystalline oxides' values were calculated beforehand in our DFT code, with the same PAW files. A threshold shift is the vacuum step of a blank, which is the same stack with a layer of HfO₂, less this stack's. The learned potential is poor for open 4f shells, so it melted Y in place of Tb, and only the DFT relaxation tells the two apart. There Tb is trivalent, with its 4f electrons held in the core, so their levels are left out of the gap.", "check_against_measurements": "This method missed its check: for six elements, differences between mean shifts were 0.32 V off, where 0.25 was allowed and predicting no change gives 0.44. That supports a large change's direction, and not its size. The other quantities are unchecked. No measured shift was compared for Tb. No measured shift was compared for W.", "limits": "There is no silicon channel, gate metal or fixed charge, and the layer was put at the interface by hand. The potentials have no explicit long-range electrostatics. PET-MAD's energies favour large dipoles more than r²SCAN's do, so it probably exaggerates differences between layers. The slab's free faces can set its gap. The melt's height is fixed by an assumed volume for each oxide, which the added thickness mostly repeats.", "note": "This is one small glass. Its step scatters from glass to glass by 0.6 to 1.2 V, depending on the layer, so only the mean of many is a prediction. A state's shares are as our DFT code divides it among the atoms, and another division would give other shares.", "caution": "Some of these results are doubtful; see the notes after them.", "zero_of_the_shifts": "The blank only adds HfO₂ to HfO₂, which should shift nothing, yet its vacuum step lies 0.26 ± 0.05 V from that of the stack with no layer, for an unknown cause. So the zero of these shifts is unsure by about that much, and those from the blank were mostly more negative than the measured ones. This layer's mean shift is negative from the blank and positive from the stack with no layer, so the calculation doesn't show which way it moves a threshold.", "threshold_shift_of_all_cells_V": {"mean": -0.208, "standard_error": 0.063, "cells": 125, "mean_from_the_stack_with_no_layer": 0.048}, "r2SCAN": {"vacuum_step_hafnia_less_silica_eV": -1.291, "slab_gap_eV": 2.243, "highest_filled_state_shares": {"O": 0.96, "Si": 0.0, "Hf": 0.04, "Tb": 0.0, "W": 0.0}, "lowest_empty_state_shares": {"O": 0.42, "Si": 0.0, "Hf": 0.04, "Tb": 0.01, "W": 0.53}, "threshold_shift_V": -0.297, "largest_force_left_eV_per_angstrom": 0.119, "dopants": {"Tb": {"effective_coordination_number": 5.72, "oxygen_bond_angstrom": 2.28, "share_of_its_oxygens_on_Si": 0.24, "share_of_its_oxygens_on_Hf": 0.48}, "W": {"effective_coordination_number": 4.44, "oxygen_bond_angstrom": 1.834, "share_of_its_oxygens_on_Si": 0.0, "share_of_its_oxygens_on_Hf": 0.68}}, "Si_O_Si_bridges": 46, "oxygens_on_one_Si": 4, "O_O_bonds": 0}, "structure_from_the_learned_potentials": {"cell_angstrom": [10.5, 10.5, 30.0], "elements": "O Si O O Si O O O O O O O Si Si O O Si Si O O Si O O O O O O Si Si O Si Si O Si Si Si O Si O O O Si Si O O O O O Si Si O O Si Si O O O O O O Si O O O O Si O O O O Si O O O O Hf O O Hf O O O O O O O Hf O O O O O O Hf O O O O Hf O O O Hf Hf O O Hf Hf O O O O O O O O Hf O Hf O Hf Hf O Hf O Hf O Hf O Hf Hf O Hf O O Hf O Hf Hf O O Hf O Hf Tb Tb O W O O O W O O O O Tb O O Tb O O O O W O O W O O", "tags": "11101010001001110000010010011111101100010101111100010010000101001011001012222211221111222121212211221211112221111112122212222121211121212221121111111111111111111111111111", "positions_angstrom": [[3.716, 4.988, 10.338], [0.616, 7.727, 10.904], [10.26, 1.744, 10.829], [10.174, 3.996, 5.22], [4.785, 2.08, 11.254], [6.128, 1.006, 5.698], [5.924, 1.556, 10.289], [4.032, 7.667, 8.322], [0.287, 7.834, 7.536], [8.171, 8.088, 7.886], [4.61, 0.81, 12.264], [9.475, 1.37, 5.612], [5.433, 10.312, 6.592], [3.114, 3.762, 9.422], [9.971, 8.149, 9.806], [8.743, 10.046, 11.207], [9.619, 8.668, 8.286], [2.504, 10.096, 6.854], [2.319, 4.42, 5.599], [2.261, 8.677, 6.052], [0.765, 8.012, 5.992], [6.86, 7.074, 9.935], [1.303, 0.606, 6.481], [10.314, 9.224, 5.381], [8.117, 7.608, 12.178], [5.412, 8.695, 6.275], [7.575, 3.194, 5.522], [1.442, 5.184, 12.54], [4.552, 9.652, 11.994], [3.164, 5.262, 12.809], [6.634, 7.405, 11.506], [8.721, 1.149, 10.941], [9.855, 4.178, 9.904], [4.936, 7.294, 7.017], [4.456, 5.017, 11.79], [0.44, 3.179, 10.56], [6.409, 2.52, 7.824], [6.594, 1.3, 8.886], [6.242, 6.45, 7.464], [1.561, 3.333, 9.389], [8.523, 5.543, 8.444], [9.03, 8.976, 12.377], [10.264, 0.127, 6.265], [8.129, 1.26, 9.417], [1.13, 3.703, 11.934], [3.749, 9.108, 13.254], [5.61, 6.159, 11.984], [5.974, 8.84, 11.909], [9.132, 2.937, 5.929], [0.816, 5.0, 5.852], [6.099, 10.469, 8.075], [2.049, 7.952, 10.202], [6.217, 2.586, 6.199], [9.75, 4.507, 8.318], [0.819, 6.204, 11.45], [9.269, 3.171, 7.533], [0.504, 5.069, 7.45], [4.152, 6.164, 6.141], [0.719, 6.55, 5.288], [4.052, 9.451, 10.464], [3.755, 4.588, 6.371], [1.012, 5.322, 14.053], [2.544, 9.824, 8.446], [3.454, 4.271, 7.935], [0.112, 8.542, 12.229], [7.463, 6.754, 8.457], [3.652, 2.41, 10.148], [5.037, 3.49, 12.077], [3.888, 0.28, 6.451], [4.923, 3.544, 5.873], [3.206, 8.667, 9.346], [9.679, 10.195, 7.728], [0.062, 7.819, 16.351], [2.737, 2.41, 22.76], [0.011, 2.402, 22.954], [4.141, 7.651, 23.25], [2.769, 0.653, 24.711], [8.021, 0.654, 24.711], [7.962, 2.205, 20.62], [4.169, 0.62, 16.81], [0.005, 5.898, 22.959], [8.015, 4.152, 24.726], [9.924, 2.058, 14.488], [3.104, 2.162, 19.256], [3.606, 3.947, 17.104], [1.351, 9.948, 19.735], [9.388, 4.148, 23.25], [2.765, 4.15, 24.72], [0.33, 0.647, 24.77], [9.328, 3.877, 21.104], [2.728, 5.896, 22.763], [4.926, 5.84, 19.492], [7.978, 5.896, 22.764], [8.352, 7.745, 19.201], [7.988, 2.412, 22.764], [0.012, 9.396, 22.951], [5.088, 10.046, 18.868], [4.293, 7.754, 21.157], [1.479, 2.401, 24.342], [8.018, 7.649, 24.715], [9.626, 8.021, 20.959], [5.576, 7.656, 24.78], [5.493, 9.516, 20.772], [6.19, 0.86, 17.418], [10.375, 6.884, 18.871], [10.31, 3.281, 18.499], [4.141, 4.152, 23.25], [6.73, 2.404, 24.347], [5.258, 9.401, 22.958], [1.328, 1.3, 17.74], [6.465, 0.922, 20.885], [4.006, 4.208, 21.173], [9.794, 0.477, 16.555], [6.542, 3.74, 20.759], [6.824, 7.963, 20.441], [0.326, 7.65, 24.775], [5.582, 3.913, 17.087], [5.581, 0.652, 24.772], [9.393, 7.647, 23.247], [5.574, 4.152, 24.779], [6.409, 5.735, 20.76], [4.147, 0.654, 23.246], [2.766, 7.649, 24.717], [6.725, 5.902, 24.35], [5.262, 2.405, 22.957], [4.768, 2.408, 20.519], [5.254, 5.904, 22.964], [9.972, 0.732, 18.766], [2.735, 9.4, 22.762], [3.167, 6.038, 20.536], [10.1, 4.848, 19.63], [9.549, 9.306, 18.636], [1.478, 9.397, 24.342], [5.1, 8.122, 16.257], [7.987, 9.4, 22.763], [1.926, 3.379, 18.1], [0.324, 4.148, 24.776], [9.398, 0.649, 23.245], [6.728, 9.401, 24.344], [7.086, 10.424, 15.94], [1.663, 4.77, 19.741], [1.474, 5.896, 24.346], [1.622, 7.492, 21.308], [3.09, 0.199, 18.496], [7.855, 1.327, 14.26], [3.521, 9.443, 15.33], [8.146, 5.782, 19.683], [1.582, 7.353, 17.102], [7.455, 7.883, 17.434], [6.844, 5.413, 17.354], [7.95, 1.791, 12.212], [0.723, 8.246, 20.042], [2.682, 7.256, 15.659], [2.293, 9.191, 17.272], [5.598, 2.55, 18.61], [7.445, 7.187, 14.933], [2.768, 5.044, 15.235], [6.422, 2.462, 16.042], [4.046, 0.531, 21.083], [8.714, 8.957, 15.9], [8.767, 9.72, 13.814], [1.463, 3.094, 15.987], [1.537, 5.52, 17.166], [5.123, 5.453, 15.521], [6.286, 6.796, 16.181], [2.247, 7.388, 18.971], [8.03, 1.355, 18.607], [0.609, 1.493, 15.69], [9.553, 0.979, 20.748], [1.708, 0.383, 14.906]]}, "structure_after_r2SCAN": {"cell_angstrom": [10.5, 10.5, 30.0], "elements": "O Si O O Si O O O O O O O Si Si O O Si Si O O Si O O O O O O Si Si O Si Si O Si Si Si O Si O O O Si Si O O O O O Si Si O O Si Si O O O O O O Si O O O O Si O O O O Si O O O O Hf O O Hf O O O O O O O Hf O O O O O O Hf O O O O Hf O O O Hf Hf O O Hf Hf O O O O O O O O Hf O Hf O Hf Hf O Hf O Hf O Hf O Hf Hf O Hf O O Hf O Hf Hf O O Hf O Hf Tb Tb O W O O O W O O O O Tb O O Tb O O O O W O O W O O", "tags": "11101010001001110000010010011111101100010101111100010010000101001011001012222211221111222121212211221211112221111112122212222121211121212221121111111111111111111111111111", "positions_angstrom": [[3.707, 4.94, 10.318], [0.635, 7.699, 10.878], [10.28, 1.685, 10.783], [10.174, 3.996, 5.22], [4.775, 2.047, 11.25], [6.128, 1.006, 5.698], [5.93, 1.556, 10.292], [4.032, 7.667, 8.322], [0.287, 7.834, 7.536], [8.171, 8.088, 7.886], [4.61, 0.766, 12.25], [9.475, 1.37, 5.612], [5.433, 10.312, 6.592], [3.111, 3.713, 9.398], [9.986, 8.124, 9.792], [8.738, 9.998, 11.134], [9.619, 8.668, 8.286], [2.504, 10.096, 6.854], [2.319, 4.42, 5.599], [2.261, 8.677, 6.052], [0.765, 8.012, 5.992], [6.825, 7.063, 9.917], [1.303, 0.606, 6.481], [10.314, 9.224, 5.381], [8.127, 7.545, 12.11], [5.412, 8.695, 6.275], [7.575, 3.194, 5.522], [1.416, 5.132, 12.481], [4.556, 9.614, 11.944], [3.133, 5.235, 12.762], [6.622, 7.362, 11.491], [8.738, 1.107, 10.901], [9.871, 4.147, 9.895], [4.936, 7.294, 7.017], [4.438, 4.98, 11.769], [0.456, 3.118, 10.5], [6.409, 2.52, 7.824], [6.594, 1.3, 8.886], [6.242, 6.45, 7.464], [1.566, 3.259, 9.32], [8.523, 5.543, 8.444], [9.027, 8.918, 12.293], [10.264, 0.127, 6.265], [8.131, 1.256, 9.394], [1.176, 3.65, 11.852], [3.682, 9.013, 13.119], [5.595, 6.119, 11.965], [5.98, 8.799, 11.921], [9.132, 2.937, 5.929], [0.816, 5.0, 5.852], [6.099, 10.469, 8.075], [2.08, 7.948, 10.216], [6.217, 2.586, 6.199], [9.75, 4.507, 8.318], [0.813, 6.167, 11.401], [9.269, 3.171, 7.533], [0.504, 5.069, 7.45], [4.152, 6.164, 6.141], [0.719, 6.55, 5.288], [4.115, 9.448, 10.401], [3.755, 4.588, 6.371], [0.959, 5.196, 13.987], [2.544, 9.824, 8.446], [3.454, 4.271, 7.935], [0.114, 8.507, 12.2], [7.463, 6.754, 8.457], [3.643, 2.368, 10.143], [5.007, 3.455, 12.08], [3.888, 0.28, 6.451], [4.923, 3.544, 5.873], [3.213, 8.665, 9.332], [9.679, 10.195, 7.728], [0.043, 7.603, 16.16], [2.651, 2.136, 22.545], [-0.075, 2.127, 22.74], [4.055, 7.377, 23.035], [2.683, 0.379, 24.496], [7.935, 0.379, 24.496], [7.872, 1.949, 20.409], [4.09, 0.415, 16.708], [-0.081, 5.624, 22.744], [7.929, 3.878, 24.511], [9.951, 1.904, 14.367], [3.062, 1.913, 19.093], [3.581, 3.771, 17.045], [1.279, 9.669, 19.583], [9.302, 3.874, 23.035], [2.679, 3.876, 24.506], [0.244, 0.372, 24.555], [9.268, 3.595, 20.886], [2.643, 5.622, 22.548], [4.897, 5.547, 19.305], [7.892, 5.622, 22.55], [8.293, 7.465, 19.012], [7.902, 2.138, 22.55], [-0.074, 9.122, 22.736], [5.066, 9.771, 18.688], [4.232, 7.476, 20.946], [1.393, 2.127, 24.128], [7.932, 7.375, 24.501], [9.545, 7.762, 20.773], [5.491, 7.382, 24.565], [5.474, 9.243, 20.593], [6.114, 0.625, 17.286], [10.31, 6.634, 18.698], [10.236, 3.044, 18.264], [4.055, 3.878, 23.035], [6.644, 2.13, 24.132], [5.172, 9.126, 22.743], [1.265, 1.048, 17.604], [6.401, 0.64, 20.725], [3.903, 3.934, 20.964], [9.716, 0.303, 16.397], [6.47, 3.491, 20.644], [6.771, 7.685, 20.252], [0.241, 7.375, 24.56], [5.553, 3.705, 16.977], [5.495, 0.378, 24.558], [9.307, 7.373, 23.032], [5.488, 3.878, 24.564], [6.368, 5.479, 20.603], [4.061, 0.38, 23.031], [2.68, 7.375, 24.502], [6.639, 5.627, 24.135], [5.176, 2.131, 22.742], [4.698, 2.155, 20.36], [5.168, 5.63, 22.749], [9.909, 0.463, 18.603], [2.65, 9.125, 22.547], [3.113, 5.773, 20.319], [10.03, 4.575, 19.421], [9.456, 9.055, 18.441], [1.392, 9.122, 24.127], [5.071, 7.859, 16.113], [7.902, 9.125, 22.548], [1.894, 3.125, 17.945], [0.238, 3.874, 24.561], [9.312, 0.374, 23.03], [6.642, 9.127, 24.129], [6.996, 10.206, 15.814], [1.59, 4.507, 19.546], [1.388, 5.622, 24.132], [1.541, 7.206, 21.15], [3.043, -0.06, 18.413], [7.849, 1.218, 14.218], [3.502, 9.243, 15.223], [8.085, 5.508, 19.494], [1.558, 7.124, 16.907], [7.41, 7.634, 17.252], [6.866, 5.169, 17.148], [7.967, 1.742, 12.169], [0.66, 7.961, 19.881], [2.678, 7.035, 15.493], [2.256, 8.954, 17.148], [5.582, 2.326, 18.498], [7.41, 6.984, 14.739], [2.755, 4.793, 15.114], [6.356, 2.248, 15.921], [3.963, 0.232, 20.838], [8.677, 8.768, 15.77], [8.73, 9.634, 13.728], [1.525, 2.834, 15.843], [1.472, 5.297, 16.983], [5.108, 5.195, 15.366], [6.271, 6.557, 15.995], [2.19, 7.127, 18.8], [7.964, 1.101, 18.44], [0.6, 1.265, 15.558], [9.466, 0.718, 20.572], [1.65, 0.127, 14.755]]}, "notes_on_the_results": {"known_limit": "Where our DFT code holds a lanthanide's 4f shell in the core, it uses pslibrary's PAW files with an added f projector. That projector was set by agreement with VASP, so a repeat in VASP isn't wholly independent. "}, "run_times": ["melt and quench of 2 cells with the learned potential PET-MAD, 64 runs (170 atoms): 2,822 to 5,839 s each on 4 vCPUs (AMD EPYC, Intel Xeon).", "r²SCAN relaxation in our DFT code, 128 runs (170 atoms): 163 to 1,241 s each on 16 vCPUs (AMD EPYC, Intel Xeon).", "HSE06 single point in our DFT code, 3 runs (170 atoms): 606 to 1,069 s each on 16 vCPUs (AMD EPYC, Intel Xeon)."]}